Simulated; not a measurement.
{"formula": "PuZrF6", "space_group": "Fm-3m", "property": "magnetic ground state among collinear orders", "method": {"name": "r²SCAN", "program": "dft", "known_error": "On compounds of Ce, Yb and the actinides in our tests, it told rightly whether a magnet has a net moment or is an antiferromagnet in 29 of 41, and gave moments to 30 of 43 that have no magnetic order."}, "notes": ["The moments are spins alone, and a site's is that within a sphere whose radius is about 0.4 of its atom's shortest bond.", "The values with spin–orbit coupling rest on a further run, with no atom moved and the spins started along c. All the others leave it out. A small change in an actinide's spin doesn't show that the coupling matters little.", "The polarisation is averaged over about 0.1 eV.", "A partly filled 5f shell has several states in r²SCAN, and a calculation can end in one that is up to 0.1 eV per atom above the lowest, with another gap and another ranking of the magnetic orders. In our tests, r²SCAN's volumes for metals with moments on plutonium ran from 6% too small to 10% too large.", "The moments on plutonium are the spins alone, without the orbital moment, which opposes the spin and is usually as large or larger. The real moments on plutonium, and their order, may be quite different, and in many such metals they vanish. With five 5f electrons plutonium's real moment is about 1 μB at most, and with six it is zero, so a larger spin here doesn't mean a larger real moment.", "Without a U, r²SCAN can turn an insulating oxide or halide with moments into a metal.", "r²SCAN can give a metal moments that are too large, or that the real one lacks, and can choose the wrong order."], "caution": "Some of these results are doubtful; see the notes after them.", "structure": {"cell": {"a": 8.909}, "sites": [["Pu", "4a", 0, 0, 0], ["Zr", "4b", 0.5, 0.5, 0.5], ["F", "24e", 0.2707, 0, 0]], "relaxed_in": "r²SCAN", "starting_structure": "a calculated one from the Alexandria database"}, "values": {"magnetic_order": "ferromagnetic", "kind_of_order_is_decided_in_this_method": false, "net_moment_μB_per_formula_unit": 6.0, "magnetisation_T": 0.4, "site_moments_μB": {"Pu": 4.99, "Zr": 0.14}, "spin_polarisation_at_fermi_level_percent": 100, "whole_band_gap_of_the_insulating_spin_eV": 7.91, "with_spin_orbit": {"sizes_of_spin_moments_μB": {"Pu": 4.79, "Zr": 0.17}, "net_spin_moment_μB_per_formula_unit": 5.86}, "without_it_on_the_same_k_points": {"sizes_of_spin_moments_μB": {"Pu": 4.99, "Zr": 0.14}, "net_spin_moment_μB_per_formula_unit": 6.0}, "list_of_orders_from_another_structure_or_filling": [{"order": "parallel spins", "energy_meV_per_magnetic_atom": 0}, {"order": "spins opposed in all of the Pu–Pu pairs at 6.29 Å", "energy_meV_per_magnetic_atom": 3.8}, {"order": "spins opposed in half of the Pu–Pu pairs at 6.29 Å", "energy_meV_per_magnetic_atom": 20}]}, "ground_state": {"method": "r²SCAN", "program": "dft", "energy_above_hull_meV_per_atom": 163}, "notes_on_the_results": {"notes": ["By their coarse meshes of k-points, the list's energies can be several meV off.", "The runs in the list of orders had another structure, spin state or filling of the orbitals than the ground state, so their energies don't measure the coupling of its spins.", "The magnetic order is undecided, since the lowest states are too close to rank with confidence. One of them has opposed spins and no net moment, and the values are for another.", "This is the lowest state found from ten collinear starts. The list's distances and energies, per Pu, are from rougher runs with fewer k-points, on one structure close to the final one. With the two compared states relaxed and with the full k-points, the best other state lies 3.7 meV per Pu higher.", "Parallel spins gain 313 meV per Pu on leaving the crystal's symmetry, under which the electrons share a degenerate level's orbitals equally. That comes from filling some of those orbitals rather than others, together with the distortion, and mostly from the filling if the atoms hardly move.", "Spin–orbit coupling, which the search of orders leaves out, splits an f shell's levels by itself, so the real crystal may gain nothing by distorting.", "A distortion to a lower symmetry strains the crystal by up to 0.5%, which is averaged out in the structure that is given. Before that averaging, Pu has 6 F (2 at 2.39 and 4 at 2.42 Å).", "It is a half-metal, with its gap in the minority spin. DFT can miss strong correlation in the 5f bands of plutonium, so the real states at the Fermi level may be quite different.", "Spin–orbit coupling takes the ground state's density of states at the Fermi level from 0.26 to 0.35 per eV per atom."]}}